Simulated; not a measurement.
{"material": "amorphous C₇₈Si₂₂ at 2.014 g/cm³", "family": "covalent amorphous films", "design": {"base": "C", "second": "Si", "second_percent": 22, "third": null, "third_percent": 0, "fourth": null, "fourth_percent": 0, "packing": 69}, "nominal_atomic_percent": {"C": 78.0, "Si": 22.0}, "method": "One cell of this glass, which learned potentials quenched from the melt and DFT then relaxed. One cell's values scatter about the glass's. Springs hindered gas molecules from forming while it was hot, and where there is Si they also hinder any O from bonding to C or H. The density is an input. So fast a quench leaves far more dangling bonds than a real film has, and the composition may really crystallise or unmix. VASP then calculated the cells in r²SCAN+rVV10 at one k-point, without spin. A cell counts as relaxed if no force is over 0.15 eV/Å. A learned potential proposes how the ions follow a strain or a field, and directions in which it slides are pinned. That can leave one cell's modulus a fifth too high. The moduli are Voigt's averages, an upper bound. Neighbours are counted within 0.4 Å of the sum of their covalent radii but not across four-membered rings, and their means are over the atoms other than hydrogen. The mean bond length averages each kind of bond's median, and leaves out bonds to hydrogen. The formation energy is from the elements' crystals and molecules, whose runs had their own cutoff and k-meshes, with no correction. The electrons' responses are plain r²SCAN's. The spectrum is of independent electrons on a finer mesh, with the empty bands raised by HSE06's shift. The index is at 633 nm, from ε∞ in a finite field, with that spectrum's dispersion. A defect's absorption can pull a cell's index below √ε∞.", "check_against_measurements": {"summary": "Against measurements on deposited films, at their measured densities, this method's mean error, and its root-mean-square error in a change, were: Young's modulus 15% high and 31% (9 cases, and 4 with no value); index 31% high and 76% (10 cases, and 7 with no value); dielectric constant κ 4% low and 23% (13 cases, and 1 with no value). Over amorphous materials of all sorts, they were 1% high and 2% for 50 bond lengths, and 1% high and 13% for 53 coordination numbers. The index did no better than predicting no change. No formation energy or thermal conductivity was compared.", "properties": {"Young's modulus": {"bar": "missed, with an error in a change of 31%, against a bar of 22% and 143% for predicting no change", "least_change_taken_as_resolved": "37%"}, "dielectric constant κ": {"bar": "missed, with an error in a change of 23%, against a bar of 15% and 40% for predicting no change", "least_change_taken_as_resolved": "27%"}, "mean bond length": {"bar": "missed, with an error in a change of 2.7% among films, against a bar of 2% and 22% for predicting no change", "least_change_taken_as_resolved": "4%"}, "mean coordination number": {"bar": "missed, with an error in a change of 13% (15% among films), against a bar of 10% and 69% for predicting no change", "least_change_taken_as_resolved": "17%"}}, "failed": {"refractive index": "an error in a change of 76%, against a bar of 3.5% and 18% for predicting no change"}}, "atoms_in_the_cell": {"C": 78, "Si": 22}, "density_g_per_cm3": 2.014, "youngs_modulus_gpa": 147.029, "mean_coordination": 3.26, "mean_bond_length_angstrom": 1.677, "formation_energy_ev_per_atom": 0.552, "pressure_gpa": -2.712, "bulk_modulus_gpa": 92.35, "shear_modulus_gpa": 59.542, "hse06_gap_between_levels_at_gamma_ev": 0.562, "failures": ["It gave no response to a field. Its gap in r²SCAN is under 0.25 eV, which is too narrow for a finite field."], "structure_from_the_learned_potential": {"cubic_cell_side_angstrom": 10.863, "positions_angstrom": {"C": [[0.93, 10.471, 10.484], [3.5, 8.997, 8.669], [4.098, 9.996, 3.643], [1.173, 3.7, 6.866], [2.601, 8.029, 8.096], [6.076, 6.308, 5.482], [5.549, 3.695, 8.424], [4.728, 8.806, 7.951], [5.535, 3.498, 9.893], [6.671, 3.515, 7.59], [6.815, 8.605, 6.044], [2.918, 6.721, 4.68], [4.639, 7.778, 6.974], [4.894, 4.386, 2.331], [5.07, 6.563, 2.925], [10.279, 9.288, 4.561], [0.275, 9.294, 10.016], [3.323, 10.19, 9.377], [0.465, 4.759, 7.423], [3.407, 5.45, 4.315], [0.698, 9.19, 5.498], [1.233, 8.25, 7.818], [8.244, 4.636, 4.246], [4.335, 4.213, 7.863], [2.26, 6.963, 6.001], [4.328, 5.364, 3.195], [6.719, 4.14, 6.328], [4.322, 4.636, 6.479], [6.365, 6.238, 2.371], [6.121, 9.428, 2.151], [8.73, 2.842, 5.945], [7.335, 1.17, 10.526], [9.455, 3.053, 9.074], [3.245, 7.349, 7.032], [7.836, 0.734, 8.146], [5.072, 9.12, 3.003], [3.43, 7.857, 4.07], [6.968, 0.483, 0.725], [1.868, 9.785, 4.699], [1.003, 7.898, 6.329], [0.467, 0.25, 0.842], [0.344, 9.051, 8.527], [4.578, 7.793, 3.272], [5.648, 5.044, 5.993], [2.555, 1.396, 10.043], [5.798, 9.682, 8.05], [1.156, 4.28, 10.263], [8.032, 7.874, 3.842], [10.293, 6.419, 2.772], [3.236, 4.42, 8.716], [6.86, 9.572, 7.108], [6.352, 10.793, 1.758], [9.043, 9.426, 5.399], [7.878, 8.675, 5.07], [1.597, 0.151, 4.044], [10.498, 6.042, 1.482], [3.094, 9.222, 4.303], [4.46, 0.223, 9.525], [6.209, 4.828, 1.823], [10.637, 2.172, 8.932], [7.933, 3.882, 5.503], [10.405, 8.557, 0.132], [5.742, 10.732, 9.024], [6.931, 0.636, 9.214], [10.616, 10.368, 1.79], [2.153, 0.058, 9.859], [0.649, 1.693, 1.116], [4.628, 2.69, 10.518], [2.368, 4.549, 9.573], [5.753, 7.555, 6.091], [2.589, 0.925, 3.429], [3.947, 0.491, 3.403], [9.114, 10.278, 6.492], [10.229, 9.053, 1.488], [1.977, 3.947, 5.656], [3.233, 4.539, 5.525], [3.947, 1.51, 9.976], [7.93, 10.519, 7.227]], "Si": [[8.258, 2.509, 7.717], [10.176, 2.008, 5.131], [0.043, 10.303, 7.101], [8.47, 2.734, 10.68], [10.482, 4.728, 9.118], [9.689, 6.815, 10.839], [2.005, 2.347, 2.336], [9.759, 8.126, 3.103], [0.514, 4.481, 1.161], [6.823, 4.419, 0.045], [9.907, 2.725, 1.619], [1.048, 2.386, 10.257], [7.293, 6.224, 4.088], [0.495, 6.092, 6.136], [10.631, 0.08, 3.657], [10.17, 5.207, 4.182], [4.158, 2.909, 1.495], [7.309, 7.87, 1.968], [0.921, 3.516, 4.135], [5.428, 1.356, 2.644], [7.523, 3.427, 2.804], [0.483, 1.854, 7.255]]}}, "structure_relaxed_by_dft": {"cubic_cell_side_angstrom": 10.863, "positions_angstrom": {"C": [[0.947, 10.473, 10.569], [3.497, 8.901, 8.73], [4.177, 10.09, 3.829], [1.31, 3.625, 6.79], [2.589, 7.975, 8.159], [6.092, 6.252, 5.422], [5.55, 3.624, 8.369], [4.727, 8.709, 7.981], [5.548, 3.498, 9.852], [6.676, 3.44, 7.523], [6.818, 8.52, 6.047], [2.928, 6.772, 4.695], [4.628, 7.682, 6.977], [4.861, 4.528, 2.183], [5.051, 6.67, 2.925], [10.33, 9.267, 4.61], [0.212, 9.345, 10.082], [3.322, 10.131, 9.411], [0.503, 4.645, 7.312], [3.422, 5.508, 4.27], [0.721, 9.205, 5.578], [1.217, 8.225, 7.892], [8.289, 4.588, 4.175], [4.339, 4.141, 7.798], [2.27, 6.964, 6.023], [4.308, 5.48, 3.134], [6.745, 4.087, 6.271], [4.356, 4.619, 6.422], [6.324, 6.368, 2.267], [6.176, 9.516, 2.301], [8.741, 2.769, 5.877], [7.297, 1.12, 10.509], [9.383, 2.762, 9.029], [3.24, 7.28, 7.053], [7.789, 0.649, 8.132], [5.159, 9.216, 3.19], [3.483, 7.931, 4.183], [6.897, 0.491, 0.739], [1.92, 9.838, 4.831], [1.0, 7.879, 6.392], [0.522, 0.297, 0.912], [0.365, 9.105, 8.583], [4.644, 7.887, 3.411], [5.684, 4.984, 5.929], [2.603, 1.367, 10.068], [5.776, 9.599, 8.041], [1.307, 4.277, 10.365], [8.066, 7.854, 3.821], [10.235, 6.425, 2.647], [3.24, 4.373, 8.657], [6.842, 9.487, 7.093], [6.335, 0.018, 1.833], [9.061, 9.349, 5.438], [7.91, 8.604, 5.091], [1.649, 0.183, 4.138], [10.05, 6.212, 1.299], [3.155, 9.299, 4.45], [4.462, 0.161, 9.536], [6.065, 5.052, 1.623], [10.778, 2.291, 8.911], [7.967, 3.831, 5.445], [10.219, 8.726, 0.172], [5.718, 10.666, 9.012], [6.902, 0.577, 9.207], [10.669, 10.452, 1.879], [2.177, 0.008, 9.907], [0.722, 1.758, 1.163], [4.668, 2.68, 10.51], [2.422, 4.557, 9.567], [5.751, 7.473, 6.075], [2.647, 0.972, 3.533], [4.019, 0.581, 3.556], [9.107, 10.217, 6.529], [10.187, 9.171, 1.557], [2.039, 3.955, 5.564], [3.282, 4.555, 5.436], [3.983, 1.477, 9.982], [7.898, 10.432, 7.217]], "Si": [[8.22, 2.389, 7.625], [10.25, 2.01, 5.126], [0.043, 10.311, 7.137], [8.469, 2.604, 10.67], [10.514, 4.306, 8.926], [8.911, 7.342, 0.268], [2.093, 2.348, 2.385], [9.797, 8.15, 3.138], [10.696, 4.7, 0.526], [6.866, 4.395, 0.047], [9.937, 2.705, 1.57], [1.156, 2.411, 10.337], [7.298, 6.183, 4.001], [0.498, 6.069, 6.087], [10.683, 0.102, 3.735], [10.217, 5.184, 4.052], [4.226, 2.95, 1.483], [7.285, 7.993, 1.994], [0.93, 3.511, 4.078], [5.49, 1.472, 2.733], [7.716, 3.282, 2.738], [0.608, 1.835, 7.209]]}}, "run_times": ["melt and quenches on learned NEPs in LAMMPS, and an anneal on PET-MAD-S 1.6, 6 runs (100 atoms): 4,911 to 5,621 s each on 4 vCPUs (AMD EPYC).", "r²SCAN+rVV10 relaxation in VASP, 5 runs (100 atoms): 514 to 1,153 s each on 16 vCPUs (AMD EPYC).", "r²SCAN response to a field in VASP, with no result, 2 runs: 66 to 87 s each on 16 vCPUs (AMD EPYC, Intel Xeon).", "r²SCAN+rVV10 elastic constants in VASP, 5 runs (100 atoms): 959 to 1,138 s each on 16 vCPUs (AMD EPYC).", "HSE06 levels in VASP, 3 runs (100 atoms): 106 to 127 s each on 16 vCPUs (AMD EPYC).", "r²SCAN optical spectrum in VASP, 3 runs (100 atoms): 332 to 632 s each on 16 vCPUs (AMD EPYC).", "r²SCAN response to a field in VASP (100 atoms): 2,713 s on 16 vCPUs (AMD EPYC).", "a step, with no result: 11,148 s on 16 vCPUs (AMD EPYC).", "r²SCAN+rVV10 force constants in VASP (100 atoms): 495 s on 16 vCPUs (AMD EPYC)."]}